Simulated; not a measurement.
{"formula": "La2IrPd3Ga4", "space_group": "P-4m2", "property": "relaxed structure and formation energy", "method": {"name": "r²SCAN", "program": "dft", "known_error": "On alloys and other crystals with few anions or none in our tests, it missed measured formation enthalpies by 0.05 eV per atom and volumes by 1.5% on average. Its competing phases and elements may have used any of our builds. Put on one zero, their energies agreed within 0.13 meV per atom in nine of ten, but about one magnetic run in fifty ended in another state."}, "notes": ["A learned potential took the relaxation's first steps, and DFT finished it. No distortion of lower symmetry was looked for, except any that an order of spins or orbitals brings, so the crystal may be unstable against one.", "The values with spin–orbit coupling rest on a further run, with no atom moved. All the others leave it out.", "The hull is built from a list of measured and predicted phases of these elements, in the same method. Most of those were relaxed by a learned potential and then loosely by DFT, which in a few left the potential's cell as it was.", "In our tests the cohesive energies of 22 transition metals missed by 0.4 eV per atom on average, and a compound carries its elements' errors in proportion.", "The states at the Fermi level are averaged over about 0.1 eV.", "A label such as Pd1 counts that element's sites, in the structure's order.", "Our list of phases has no other structure of this formula, so none was compared."], "values": {"formation_energy_eV_per_atom": -0.856, "energy_above_hull_meV_per_atom": 3, "cohesive_energy_eV_per_atom": 4.72, "band_gap_eV": 0.0, "states_at_fermi_level_per_eV_per_atom": 0.64, "unenhanced_sommerfeld_coefficient_mJ_per_K2_per_mol_of_atoms": 1.51, "density_g_per_cm3": 9.17, "volume_Å3_per_atom": 19.34, "magnetic_order": "none", "formation_energy_with_spin_orbit_eV_per_atom": -0.852, "band_gap_with_spin_orbit_eV": 0.0, "states_at_fermi_level_with_spin_orbit_per_eV_per_atom": 0.65, "dimensions_of_bonding": 3, "is_polar": false, "nearest_neighbours_Å": {"Ir–Ga": 2.52, "Pd–Ga": 2.52, "La–Pd": 3.32}, "neighbours": {"La": "6 Pd (4 at 3.32 and 2 at 3.34 Å), 8 Ga (4 at 3.32 and 4 at 3.38 Å) and 2 Ir at 3.34 Å", "Ir": "4 Ga at 2.52 Å, 4 Pd at 3.07 Å and 4 La at 3.34 Å [distorted cuboctahedron]", "Pd1": "4 Ga at 2.52 Å, 4 Ir at 3.07 Å and 4 La at 3.34 Å [distorted cuboctahedron]", "Pd2": "5 Ga (1 at 2.52 and 4 at 2.55 Å) and 4 La at 3.32 Å", "Ga1 and Ga2": "4 Pd at 2.55 Å, 4 Ga at 3.07 Å and 4 La at 3.38 Å", "Ga3": "2 Ir at 2.52 Å, 3 Pd at 2.52 Å and 4 La at 3.32 Å"}, "lowest_mixture_of_other_formulas": [{"formula": "LaPd2Ga2", "space_group": "P4/nmm", "share_of_atoms": 0.75, "formation_energy_eV_per_atom": -0.87, "structure_is_from": "the Materials Project"}, {"formula": "LaIr2Ga2", "space_group": "P4/nmm", "share_of_atoms": 0.25, "formation_energy_eV_per_atom": -0.823, "structure_is_from": "OQMD"}], "energy_above_that_mixture_meV_per_atom": 3}, "structure": {"cell": {"a": 4.344, "c": 10.249}, "sites": [["La", "2g", 0, 0.5, 0.2472], ["Ir", "1a", 0, 0, 0], ["Pd", "1b", 0.5, 0.5, 0], ["Pd", "2g", 0, 0.5, 0.63], ["Ga", "1c", 0.5, 0.5, 0.5], ["Ga", "1d", 0, 0, 0.5], ["Ga", "2g", 0, 0.5, 0.8758]], "relaxed_in": "r²SCAN", "before_relaxation": {"source": "a calculated one from the Alexandria database", "space_group": "P-4m2", "cell": {"a": 4.372, "c": 10.306}, "sites": [["La", "2g", 0, 0.5, 0.2471], ["Ir", "1a", 0, 0, 0], ["Pd", "1b", 0.5, 0.5, 0], ["Pd", "2g", 0, 0.5, 0.6299], ["Ga", "1c", 0.5, 0.5, 0.5], ["Ga", "1d", 0, 0, 0.5], ["Ga", "2g", 0, 0.5, 0.8746]]}}, "notes_on_the_results": {"notes": ["The formation energy is relative to double hcp La, fcc Ir, fcc Pd (ferromagnetic in r²SCAN, unlike the real metal; the moments lower that metal by about 10 meV per Pd atom) and α-Ga.", "The relaxed crystal is itself among the listed phases, one from Alexandria.", "No lower state came from starting with parallel spins."]}, "run_times": {"relaxation_and_ground_state": ["The learned potential PET-MAD, first guess at the structure, which DFT may not use (10 atoms): 10 s on 4 vCPUs (Intel Xeon).", "r²SCAN single point, 5 runs (10 atoms): from 13 s (192 k-points, light settings) to 29 s (486 k-points) on 4 vCPUs (AMD EPYC), summing to 1.9 min.", "r²SCAN relaxation (10 atoms, 196 k-points, 5 steps): 29 s on 4 vCPUs (AMD EPYC).", "r²SCAN relaxation (10 atoms, 486 k-points, 5 steps): 18 s on 16 vCPUs (AMD EPYC).", "r²SCAN single point with band energies (10 atoms, 256 k-points, bands at 126 k-points): 17 s on 16 vCPUs (AMD EPYC).", "r²SCAN single point with density of states (10 atoms, 147 k-points, 1,176-point k-mesh for the density of states): 16 s on 16 vCPUs (AMD EPYC).", "r²SCAN+SOC single point with density of states (10 atoms, 147 k-points, 1,176-point k-mesh for the density of states): 42 s on 16 vCPUs (AMD EPYC).", "Together these used 35 vCPU-minutes."]}}